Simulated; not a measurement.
{"formula": "KU2O6", "space_group": "F-43m", "property": "magnetic ground state among collinear orders", "method": {"name": "r²SCAN+U (U = 1 eV on uranium)", "program": "dft", "known_error": "On oxides and halides of Ce and uranium we have tested it on only two measured magnets, which are too few to give its error."}, "notes": ["The moments are spins alone, and a site's is that within a sphere whose radius is about 0.4 of its atom's shortest bond.", "A label such as U1 counts that element's sites, in the structure's order.", "The values with spin–orbit coupling rest on a further run, with no atom moved and the spins started along c. All the others leave it out. A small change in an actinide's spin doesn't show that the coupling matters little.", "The moments on uranium are the spins alone, without the orbital moment, which opposes the spin and is usually as large or larger. The real moments on uranium, and their order, may be quite different, or they may vanish.", "In our tests on UO₂, CeO₂ and CeF₃, the gap in r²SCAN+U was about 1 to 3 eV too narrow (against the measured gaps in Chen and Kaltsoyannis, J. Phys. Chem. C 126, 11426, 2022; Lukens et al., Chemical Science, 2023; and Itoh et al., Journal of Luminescence, 2009).", "With spin–orbit coupling a gap in r²SCAN+U is usually too narrow, so it needn't be nearer the real one than the gap without.", "With a U, an order of the f orbitals can distort a crystal far more than it really does."], "caution": "Some of these results are doubtful; see the notes after them.", "structure": {"cell": {"a": 8.459}, "sites": [["K", "4a", 0, 0, 0], ["U", "4c", 0.25, 0.25, 0.25], ["U", "4d", 0.75, 0.75, 0.75], ["O", "24g", 0.0041, 0.25, 0.25]], "relaxed_in": "r²SCAN+U (U = 1 eV on uranium)", "starting_structure": "a calculated one, made by putting other elements into a structure from the Materials Project or the Crystallography Open Database and relaxing it with the learned potential PET-OMat"}, "values": {"magnetic_order": "ferromagnetic", "kind_of_order_is_decided_in_this_method": false, "net_moment_μB_per_formula_unit": 1.0, "magnetisation_T": 0.077, "site_moments_μB": {"U1": -0.03, "U2": 0.91}, "with_spin_orbit": {"sizes_of_spin_moments_μB": {"U": {"from": 0.03, "to": 0.84}}, "net_spin_moment_μB_per_formula_unit": 0.94}, "without_it_on_the_same_k_points": {"sizes_of_spin_moments_μB": {"U": {"from": 0.03, "to": 0.91}}, "net_spin_moment_μB_per_formula_unit": 1.0}, "list_of_orders": [{"order": "spins opposed in 2/3 of the U2–U2 pairs at 5.98 Å", "energy_meV_per_magnetic_atom": -0.1}, {"order": "parallel spins", "energy_meV_per_magnetic_atom": 0}, {"order": "spins opposed in half of the U2–U2 pairs at 5.98 Å", "energy_meV_per_magnetic_atom": 0.5}, {"order": "no moments", "energy_meV_per_magnetic_atom": 874}]}, "ground_state": {"method": "r²SCAN+U", "program": "dft", "energy_above_hull_meV_per_atom": 45}, "notes_on_the_results": {"notes": ["By their coarse meshes of k-points, the list's energies can be several meV off.", "The lowest orders that were compared lie within 1 meV per magnetic atom of each other, so in this method the crystal would order only below about 10 K, if at all, unless other pairs of spins couple more strongly.", "The crystal's structure is within 0.1 Å of space group Fm-3m.", "The crystal's relaxation began in space group Fm-3m with 9 atoms in the primitive cell, and didn't keep that symmetry.", "The magnetic order is undecided, since the lowest states are too close to rank with confidence. One of them has opposed spins and no net moment, and the values are for another.", "No state is clearly lower than this one, of those found from four collinear starts. The list's distances and energies, per magnetic atom, are from rougher runs with fewer k-points, on the structure relaxed from parallel spins. With the full k-points, and relaxed only where that promised a gain, the best other state lies 0.1 meV per magnetic atom lower. That is so slight that parallel spins are shown by convention. In the list, the state at +874 is a metal. The atoms that count as magnetic here are half of the U.", "The electrons with a U may settle in several states, and this is the lowest that a search found in this cell. The orbitals with a U have less symmetry than the starting structure, and the atoms were free to follow. A run that starts from free atoms' orbitals, with high parallel spins, ends instead in a metal. That lies 24 meV per atom above the lowest state that a search of the orbitals finds, with both on a starting guess that a learned potential had relaxed and DFT hadn't."]}}